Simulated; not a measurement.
{"formula": "CeYCl5", "space_group": "P2_1/m", "property": "effective masses", "method": {"name": "r²SCAN+U without spin–orbit coupling or phonons, as the bare bands' conductivity masses, averaged over each edge's carriers at 300 K", "program": "The DFT code and BoltzTraP2 26.3.1"}, "notes": ["A carrier's mass is the harmonic mean over directions.", "The distance to the next band is the least at one k-point, among the states within 0.1 eV of the edge.", "A density-of-states mass is that of one band with both spins which would hold as many carriers.", "The moments are held in their order, which a real crystal may have lost at 300 K. Another order, even of nearly the same energy, can halve or double a heavy mass.", "Values are capped at 50 mₑ. A heavier mass is only rough, and the interpolation's noise can make it far too light.", "These masses can depend strongly on the U, and with the same U two codes differed by a quarter in one of our tests. Real carriers in such a crystal may hop as small polarons, which are left out.", "Coordinates of k are in the reciprocal axes of the conventional cell.", "The remaining notes are on the crystal's structure and ground state.", "In our tests on UO₂, CeO₂ and CeF₃, the gap in r²SCAN+U was about 1 to 3 eV too narrow (against the measured gaps in Chen and Kaltsoyannis, J. Phys. Chem. C 126, 11426, 2022; Lukens et al., Chemical Science, 2023; and Itoh et al., Journal of Luminescence, 2009).", "r²SCAN+U can choose the wrong magnetic order, or give one to a crystal that really has none."], "caution": "Some of these results are doubtful; see the notes after them.", "structure": {"cell": {"a": 7.288, "b": 4.018, "c": 12.577, "beta": 91.14}, "sites": [["Ce", "2e", 0.0616, 0.25, 0.3331], ["Y", "2e", 0.5754, 0.25, 0.8457], ["Cl", "2e", 0.1569, 0.25, 0.5675], ["Cl", "2e", 0.32, 0.25, 0.0141], ["Cl", "2e", 0.6582, 0.25, 0.219], ["Cl", "2e", 0.6517, 0.25, 0.6342], ["Cl", "2e", 0.9486, 0.25, 0.8331]], "relaxed_in": "r²SCAN+U (U = 1 eV on Ce)", "starting_structure": "a calculated one from the Alexandria database"}, "values": {"electron_mass_mₑ": 16, "electron_masses_by_direction_mₑ": {"along b": 5.7, "at 3° from a": "over 50", "at 3° from the normal to the ab plane": "over 50"}, "electron_density_of_states_mass_mₑ": 11, "effective_density_of_conduction_states_at_300_K_per_cm3": 9.4e+20, "conduction_bottom_at": "zone-boundary point k = (0.5, 0, −0.5)", "distance_to_the_next_conduction_band_of_its_spin_eV": 0.0, "distance_to_the_conduction_bottom_of_the_other_spin_eV": 0.17, "hole_mass_mₑ": 6.1, "hole_masses_by_direction_mₑ": {"at 2° from a": 3.5, "along b": 6.3, "at 2° from the normal to the ab plane": 20}, "hole_density_of_states_mass_mₑ": 5.9, "effective_density_of_valence_states_at_300_K_per_cm3": 3.6e+20, "valence_top_at": "zone-boundary point k = (0.5, 0, −0.5)", "distance_to_the_next_valence_band_of_its_spin_eV": 0.0, "distance_to_the_valence_top_of_the_other_spin_eV": "over 3"}, "ground_state": {"method": "r²SCAN+U", "program": "dft", "energy_above_hull_meV_per_atom": 2, "magnetic_order": "ferromagnetic", "kind_of_order_is_decided_in_this_method": false}, "notes_on_the_results": {"notes": ["Electrons, whose edge lies at the zone-boundary point k = (0.5, 0, −0.5): 5.65 mₑ along b, 160 at 3° from a and 1200 at 3° from the normal to the ab plane, with a harmonic mean of 16.3. Their density-of-states mass, that of one band with both spins which would hold as many carriers as all their valleys do, is 11.2 mₑ. At the edge's own wavevector, the next band of its spin lies 0.01 eV higher. Among the states within 0.1 eV of the edge, that vertical distance falls to zero. The other spin's edge lies about 0.17 eV higher.", "Holes, whose edge lies at the zone-boundary point k = (0.5, 0, −0.5): 3.50 mₑ at 2° from a, 6.32 along b and 19.7 at 2° from the normal to the ab plane, with a harmonic mean of 6.07. Their density-of-states mass, that of one band with both spins which would hold as many carriers as all their valleys do, is 5.91 mₑ. At the edge's own wavevector, the next band of its spin lies 0.07 eV lower. Among the states within 0.1 eV of the edge, that vertical distance falls to zero. The other spin's edge lies about 3.80 eV lower.", "HSE06 puts the conduction bottom at Γ, so the electrons' masses may differ from these.", "HSE06 puts the valence top near k = (0.01, 0.3, 0.49), so the holes' masses may differ from these.", "The gap of these bands, 0.47 eV, is well under HSE06's, 0.96, so their edges may be other states than the real ones, or have other shapes.", "The conduction band may be cerium's 4f, which r²SCAN misplaces.", "The remaining notes are on the crystal's structure and ground state.", "The magnetic order is undecided, since the lowest states are too close to rank with confidence.", "An order of the f orbitals shifts atoms by up to 0.02 Å, which is averaged out in the structure that is given."], "on_the_method": {"known_error": "We have no test on magnets or on bands as narrow as its electrons' and holes', whose masses depend strongly on the functional and the U, and whose real carriers often hop as small polarons."}}, "run_times": {"this_property": ["r²SCAN+U single point with band energies, 6 runs (14 atoms, 120 k-points, spin-polarised): from 2.3 min (bands at 285 k-points) to 6.6 min (bands at 320 k-points) on 16 vCPUs, summing to 23 min.", "BoltzTraP2, band interpolation and Boltzmann transport (14 atoms, 10 bands, 324 irreducible k-points): 6 s on 4 vCPUs (AMD EPYC).", "Together these used 6.2 vCPU-hours."]}}